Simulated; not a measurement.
{"formula": "K2GeO3", "space_group": "Cmc2_1", "property": "spin–orbit splittings at the band edges", "method": {"name": "r²SCAN with spin–orbit coupling", "program": "dft", "known_error": "In our tests on 11 semiconductors with no atom heavier than tellurium, r²SCAN's split-off energies were typically 5% under the measured ones (in Carrier and Wei, arXiv:cond-mat/0403409), while its gaps are usually too narrow, and its spin splittings have had only one test against measurement (Sakano et al., arXiv:1205.3005)."}, "notes": ["The bands, and so the gap, were made self-consistent with spin–orbit coupling, with no atom moved.", "Coordinates of k are in the reciprocal axes of the conventional cell.", "The remaining notes are on the crystal's structure and ground state.", "The gap in r²SCAN is typically 20 to 30% too narrow, by our tests."], "caution": "The crystal's structure or ground state is in some doubt; see the notes after the results.", "structure": {"cell": {"a": 11.909, "b": 6.827, "c": 5.332}, "sites": [["K", "8b", 0.1621, 0.1634, 0], ["Ge", "4a", 0, 0.35, 0.4656], ["O", "4a", 0, 0.422, 0.1354], ["O", "8b", 0.1241, 0.224, 0.5101]], "relaxed_in": "r²SCAN", "starting_structure": "a calculated one, made by putting other elements into a structure from the Materials Project or the Crystallography Open Database and relaxing it with the learned potential PET-OMat"}, "values": {"r²SCAN_gap_without_the_coupling_eV": 3.79, "r²SCAN_gap_with_the_coupling_eV": 3.79, "valence_top_at": "zone-boundary point k = (1, 0, 0)", "conduction_bottom_at": "Γ", "valence_spin_splitting_meV": 0, "valence_spin_splitting_coefficient_α_eV_Å": "under 0.05", "conduction_spin_splitting_meV": 0, "conduction_spin_splitting_coefficient_α_eV_Å": "under 0.05"}, "ground_state": {"method": "r²SCAN", "program": "dft", "energy_above_hull_meV_per_atom": 15, "magnetic_order": "none"}, "notes_on_the_results": {"notes": ["Without the coupling, neither edge is a threefold level that lies clear of the other bands, so no split-off energy is given.", "Spins at the valence edge: the band's two branches lie within 1 meV of each other. Near the zone-boundary point k = (1, 0, 0) they have no splitting that is linear in k, or one with a coefficient under 0.05 eV Å.", "Spins at the conduction edge: the band's two branches lie within 1 meV of each other. Near Γ they have no splitting that is linear in k, or one with a coefficient under 0.05 eV Å.", "The remaining notes are on the crystal's structure and ground state.", "The crystal lies 15 meV per atom above another structure of this formula, one built by analogy with a form of K₂CoO₃, in space group Cmce."]}, "run_times": {"this_property": ["r²SCAN+SOC single point with band energies (12 atoms, 48 k-points, with a search for the band edges over many further k-points): 22 s on 16 vCPUs (AMD EPYC)."]}}